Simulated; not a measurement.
{"reaction": "Mo(OMe)4 → Mo(OMe)3 + OMe", "what": "Loss of OMe from tetramethoxomolybdenum as a radical, in the gas", "ligands": {"OMe": "methoxo"}, "about": "Each species is calculated as one uncharged molecule in vacuum, in its lowest form found, whatever its form in a real solid, liquid or vapour. Molecules are chosen to fill series, and some have never been made.", "series": ["Loss of OMe from M(OMe)4 as a radical, in the gas", "Loss of X from MoX4 as a radical, in the gas", "Loss of OMe from Mo(OMe)ₙ as a radical, in the gas"], "method": {"program": "The DFT code, in Gaussian basis sets, with all electrons and scalar relativity (X2C).", "structures": "Shapes, conformers and spins were searched with the learned potential OrbMol-v2. The lowest few of each spin were then relaxed in PBE0-D3(BJ), which also gave the harmonic vibrations. That used x2c-TZVPPall on C and H, and the energies' basis on other atoms.", "energies": "Single points on those structures, each with a search for lower electronic states, in x2c-TZVPPall (quadruple zeta from K on) with added diffuse functions, and with no counterpoise correction. Open shells are unrestricted, and so is a singlet where that lowers it. Each species has the spin that is lowest in ωB97M-V, which is the main method. ωB97M(2) is a double hybrid. Its second-order term can fail badly for a partly filled d shell, above all in the first row.", "CCSD(T)": "On restricted Hartree–Fock orbitals, in x2c-TZVPPall, plus MP2's change on going to x2c-QZVPPall with added diffuse functions. Hf to Hg instead have cc-pwCVTZ-PP and cc-pwCVQZ-PP, with core potentials. The valence is correlated, with any shells just under it, and the rest is frozen. It isn't extrapolated to a complete basis.", "thermal_terms": "An ideal gas at 1 bar, of rigid rotors with PBE0-D3(BJ)'s unscaled harmonic vibrations. The entropy of modes under about 100 cm⁻¹ is damped by Grimme's formula. Only one conformer counts, so entropies and free energies of floppy molecules are rough. All the methods share these terms, and the spin–orbit shift.", "charges_and_bond_orders": "Intrinsic charges and spin populations come from the DFT code's own form of intrinsic atomic orbitals, and bond orders are Wiberg–Mayer indices in similar orbitals.", "spin_orbit_coupling": "Its shift is that of self-consistent two-component PBE0, in a triple-zeta basis with spin–orbit core potentials on heavy atoms. A light degenerate radical has its first-order lowering instead, and a free F, Cl or Br atom has its hydride's shift plus that lowering (an atom's from the DFT code's built-in PBE atom)."}, "check_against_measurements": "This reaction counts as unchecked, as the check had too few cases like it. On 30 measured transition metals' bond enthalpies (nearly all to F, Cl or methyl, and none of them to Zr or Hf), ωB97M-V is off by a mean of 18 kJ/mol (4.8%), and passes the marks that were set beforehand.", "check_of_the_search": "Of 139 random reactions that were searched again, with 2.5 times the effort and other random starts, 0 of 263 species and 2 of 32 saddles came out over 4 kJ/mol lower. The largest fall in a barrier was 41 kJ/mol (13%). The reaction enthalpies moved by a mean of 0.1 kJ/mol (0.04%). That leaves out 1 whose repeat hadn't ended.", "doubts": ["Some of these results are doubtful; see the notes after them."], "products_less_reactants": {"enthalpy_at_298_K_kJ_per_mol": {"ωB97M-V": 306.9, "PBE0-D3(BJ)": 285.6, "r²SCAN-D4": 303.7, "ωB97M(2)": 330.8, "CCSD(T)": 319.2}, "agreement": "The 5 values agree on its sign. They span 45 kJ/mol, or 15% of ωB97M-V's.", "its_parts_kJ_per_mol": {"ωB97M-V electronic energy": 322.9, "spin–orbit shift": -0.7, "PBE0-D3(BJ) zero-point energy": -18.6, "heating to 298 K": 3.3}, "PBE0-D3(BJ)_entropy_at_298_K_J_per_mol_K": 189, "ωB97M-V_Gibbs_energy_at_1_bar_kJ_per_mol": {"298 K": 251, "500 K": 211, "700 K": 171}, "D3(BJ)_dispersion's_part_of_PBE0's_value_kJ_per_mol": 11.0}, "the_broken_bond_in_PBE0-D3(BJ)": {"ligand": "OMe", "distances_Å": {"Mo–O": 1.856}, "bond_order": 0.97, "relaxed_force_constant_N_per_m": 379, "ligand's_intrinsic_charge_e": -0.32, "ligand's_Bader_charge_e": -0.53, "electronic_energy_to_part_the_unrelaxed_fragments_kJ_per_mol": 415, "their_relaxation_afterwards_kJ_per_mol": {"the rest": -109, "the ligand": -5}}, "ceilings_on_the_rate": {"method": "A rough ceiling, as no path was searched: the equilibrium constant, times the rate at which the two products would rejoin if every collision of hard spheres 5 Å across did so, and at most kT/h. A barrier to rejoining, a change of spin or the need to line up makes the real rate lower, perhaps by powers of ten. It's the forward rate alone, in the high-pressure limit, so a small molecule at a reactor's pressure can be far slower, and a surface far faster. The rates aren't checked against measurements, and an error of 10 kJ/mol changes one 8-fold at 300 °C. The methods share their entropies, whose error can be tenfold too, and isn't in the spread.", "200 °C": {"log10_of_the_rate_per_s": {"ωB97M-V": -14.0, "PBE0-D3(BJ)": -11.6, "r²SCAN-D4": -13.6, "ωB97M(2)": -16.6, "CCSD(T)": -15.3}, "spread_across_methods_in_powers_of_ten": 5.0, "in_ωB97M-V": {"set_by": "the products' parting", "ΔH_kJ_per_mol": 306, "log10_of_the_prefactor_of_exp(−ΔH/RT)_per_s": 19.8}}, "300 °C": {"log10_of_the_rate_per_s": {"ωB97M-V": -8.1, "PBE0-D3(BJ)": -6.1, "r²SCAN-D4": -7.8, "ωB97M(2)": -10.2, "CCSD(T)": -9.2}, "spread_across_methods_in_powers_of_ten": 4.1, "in_ωB97M-V": {"set_by": "the products' parting", "ΔH_kJ_per_mol": 305, "log10_of_the_prefactor_of_exp(−ΔH/RT)_per_s": 19.8}}, "400 °C": {"log10_of_the_rate_per_s": {"ωB97M-V": -3.9, "PBE0-D3(BJ)": -2.3, "r²SCAN-D4": -3.7, "ωB97M(2)": -5.8, "CCSD(T)": -4.9}, "spread_across_methods_in_powers_of_ten": 3.5, "in_ωB97M-V": {"set_by": "the products' parting", "ΔH_kJ_per_mol": 304, "log10_of_the_prefactor_of_exp(−ΔH/RT)_per_s": 19.7}}}, "species": [{"species": "Mo(OMe)4", "name": "tetramethoxomolybdenum", "formula": "C4H12MoO4", "spin": "singlet", "spins_tried": ["singlet", "triplet"], "electronic_energies_of_other_low_spins_over_this_one_kJ_per_mol": {"triplet": {"ωB97M-V": 3.0, "PBE0-D3(BJ)": -7.9, "r²SCAN-D4": -2.9, "ωB97M(2)": 14.1}}, "starts_relaxed": {"by the learned potential": 74, "by DFT, until clearly higher": 4}, "in_PBE0-D3(BJ)": {"bonds_to_the_centre": [{"ligand": "OMe", "count": 4, "distances_Å": {"Mo–O": 1.856}, "bond_order": 0.97, "relaxed_force_constant_N_per_m": 379, "ligand's_intrinsic_charge_e": -0.32}], "angles_degrees": {"O–Mo–O": [95, 96, 143]}, "centre's_charge_e": {"intrinsic": 1.28, "Bader": 2.12}, "dipole_moment_D": 0.01, "highest_filled_level_eV": -4.92, "orbital_gap_eV": 3.75, "zero_point_energy_kJ_per_mol": 439.2, "entropy_at_298_K_J_per_mol_K": 499, "strongest_harmonic_infrared_bands_[cm⁻¹,km/mol]": [[595, 244], [622, 205], [1139, 1126], [3009, 327], [3080, 120]], "atoms_Å": "Mo 0.000 0.000 0.000; C -1.637 1.311 2.143; O -0.571 1.256 1.242; H -2.593 1.341 1.608; H -1.634 0.442 2.807; H -1.545 2.216 2.750; C 2.928 0.264 -0.595; O 1.818 0.275 0.254; H 3.061 -0.727 -1.044; H 2.814 1.000 -1.397; H 3.822 0.512 -0.017; C -1.720 1.339 -2.061; O -1.391 0.294 -1.194; H -2.612 1.063 -2.631; H -1.930 2.255 -1.499; H -0.904 1.537 -2.763; C 0.435 -2.922 0.518; O 0.145 -1.826 -0.299; H 0.382 -3.836 -0.078; H 1.443 -2.833 0.939; H -0.283 -2.998 1.340"}}, {"species": "Mo(OMe)3", "name": "trimethoxomolybdenum", "formula": "C3H9MoO3", "spin": "quartet", "⟨S²⟩_in_ωB97M-V": 3.758, "spins_tried": ["doublet", "quartet"], "electronic_energies_of_other_low_spins_over_this_one_kJ_per_mol": {"doublet": {"ωB97M-V": 35.6, "PBE0-D3(BJ)": 55.9, "r²SCAN-D4": 50.2, "ωB97M(2)": 30.6}}, "starts_relaxed": {"by the learned potential": 66, "by DFT, until clearly higher": 3}, "in_PBE0-D3(BJ)": {"bonds_to_the_centre": [{"ligand": "OMe", "count": 3, "distances_Å": {"Mo–O": 1.889}, "bond_order": 0.88, "relaxed_force_constant_N_per_m": 371, "ligand's_intrinsic_charge_e": -0.41}], "angles_degrees": {"O–Mo–O": [120]}, "centre's_charge_e": {"intrinsic": 1.24, "Bader": 1.77}, "centre's_intrinsic_spin_population": 2.9, "dipole_moment_D": 2.64, "highest_filled_level_eV": -5.85, "orbital_gap_eV": 4.35, "zero_point_energy_kJ_per_mol": 325.2, "entropy_at_298_K_J_per_mol_K": 455, "strongest_harmonic_infrared_bands_[cm⁻¹,km/mol]": [[602, 392], [1104, 577], [1184, 150], [2997, 204], [3064, 156]], "atoms_Å": "Mo 0.000 0.000 0.000; C -0.645 2.906 0.372; O 0.272 1.853 0.241; H -1.687 2.567 0.309; H -0.478 3.643 -0.419; H -0.507 3.400 1.339; C -1.243 -1.553 2.245; O -0.129 -1.139 1.501; H -2.186 -1.155 1.848; H -1.142 -1.219 3.282; H -1.306 -2.645 2.239; C -1.209 -0.924 -2.584; O -0.105 -0.720 -1.743; H -1.280 -1.983 -2.850; H -1.087 -0.345 -3.505; H -2.154 -0.625 -2.116"}}, {"species": "OMe", "name": "methoxyl radical", "formula": "CH3O", "smiles": "C[O]", "spin": "doublet", "⟨S²⟩_in_ωB97M-V": 0.754}], "notes_on_the_results": {"doubts": ["The methods disagree on the spin of Mo(OMe)4: the triplet is lower in PBE0-D3(BJ) and r²SCAN-D4. Every value is for the singlet."]}, "run_times": ["search over shapes, conformers and spins, with the learned potential OrbMol-v2, 3 runs (5 to 21 atoms): 16 to 344 s each on 4 vCPUs (AMD EPYC).", "PBE0-D3(BJ) relaxations and vibrations, in the DFT code, 2 runs (16 to 21 atoms): 621 to 1,173 s each on 8 vCPUs (AMD EPYC).", "single points in four functionals, with PBE0's charges and bond orders, in the DFT code, 4 runs (16 to 21 atoms): 89 to 509 s each on 8 vCPUs (AMD EPYC, Intel Xeon).", "PBE0-D3(BJ) relaxations and vibrations, in the DFT code (5 atoms): 26 s on 4 vCPUs (AMD EPYC).", "single points in four functionals, with PBE0's charges and bond orders, in the DFT code (5 atoms): 17 s on 4 vCPUs (AMD EPYC).", "PBE0 single points without and with spin–orbit coupling, in the DFT code (21 atoms): 36 s on 8 vCPUs (AMD EPYC).", "CCSD(T) in a triple-zeta basis, and MP2 in a quadruple-zeta one, in the DFT code, 2 runs (16 to 21 atoms): 495 to 908 s each on 32 vCPUs (AMD EPYC).", "PBE0 single points without and with spin–orbit coupling, in the DFT code, 2 runs (5 to 16 atoms): 7 to 73 s each on 4 vCPUs (AMD EPYC).", "CCSD(T) in a triple-zeta basis, and MP2 in a quadruple-zeta one, in the DFT code, in which at least one calculation stopped for want of memory (16 atoms): 241 s on 16 vCPUs (AMD EPYC).", "CCSD(T) in a triple-zeta basis, and MP2 in a quadruple-zeta one, in the DFT code (5 atoms): 16 s on 4 vCPUs (AMD EPYC).", "PBE0-D3(BJ) single points of the two unrelaxed fragments, in the DFT code (16 atoms): 13 s on 8 vCPUs (AMD EPYC)."]}